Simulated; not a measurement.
{"material": "amorphous Zn₄₂Sn₂₇W₁₈Si₁₃ oxide", "nominal_atomic_percent": {"O": 63.77, "Si": 4.71, "Sn": 9.78, "W": 6.52, "Zn": 15.22}, "how_its_cells_were_made": "The learned potential PET-MAD-S 1.6 cooled 6 melts of about 99 atoms (starting temperature 3200 to 3800 K) at 71 to 84 K/ps, with its pressure corrected to DFT's, to 45% of their starting temperature, and then to 300 K in a few ps. VASP, in r²SCAN+rVV10 without spin, then relaxed each glass's atoms and volume at 0 K. Springs kept the hot anions from pairing. So fast a quench leaves more disorder than a real glass has, and the composition may really crystallise or unmix.", "cell": "Number 2 of 6. One cell's values scatter about the glass's.", "atoms_in_the_cell": {"O": 64, "Si": 4, "Sn": 10, "W": 7, "Zn": 15}, "structure": {"method": "A learned potential's quench, last relaxed in r²SCAN+rVV10 by our DFT code.", "cubic_cell_side_angstrom": 10.926, "positions_angstrom": {"O": [[10.17, 9.56, 7.03], [1.73, 5.29, 7.01], [8.47, 6.21, 3.62], [10.09, 3.36, 8.17], [5.19, 5.14, 7.67], [2.04, 0.91, 8.35], [6.09, 6.17, 2.24], [5.75, 4.06, 3.82], [10.42, 4.4, 0.55], [8.19, 3.65, 2.36], [1.3, 2.47, 4.25], [10.79, 10.79, 9.15], [7.6, 4.37, 5.78], [7.5, 3.0, 8.29], [3.31, 4.71, 3.9], [7.08, 1.43, 3.02], [4.75, 8.62, 10.9], [9.21, 10.79, 4.57], [3.64, 7.07, 2.9], [10.16, 5.81, 6.31], [6.2, 6.98, 9.41], [6.27, 10.06, 9.23], [8.29, 0.48, 7.11], [6.84, 8.5, 3.62], [4.49, 7.71, 7.71], [8.74, 6.5, 1.15], [0.19, 4.82, 3.49], [6.9, 9.58, 6.14], [3.4, 2.91, 9.42], [5.09, 3.25, 1.23], [1.18, 4.47, 9.51], [6.73, 1.01, 0.55], [9.34, 2.44, 5.02], [7.19, 8.68, 1.0], [1.89, 9.36, 7.32], [4.07, 0.68, 0.06], [2.29, 8.56, 10.28], [5.32, 6.53, 5.05], [8.88, 8.08, 5.33], [9.49, 8.75, 2.7], [7.15, 6.91, 7.09], [0.19, 7.12, 9.17], [10.77, 8.6, 0.31], [0.65, 10.79, 3.59], [5.42, 1.53, 8.16], [3.61, 5.59, 9.79], [1.26, 6.35, 0.53], [9.13, 5.44, 9.07], [9.08, 2.23, 10.58], [2.0, 8.88, 2.19], [10.12, 1.86, 2.63], [4.02, 1.63, 3.52], [9.46, 10.79, 1.01], [1.6, 0.09, 0.71], [1.26, 7.33, 4.22], [8.35, 8.54, 9.63], [7.39, 4.38, 10.61], [4.34, 10.86, 6.24], [3.22, 9.04, 4.61], [3.75, 3.2, 6.62], [4.59, 10.33, 2.31], [0.29, 0.91, 6.21], [6.27, 2.07, 5.65], [2.08, 3.85, 1.02]], "Si": [[2.49, 8.04, 3.56], [0.96, 7.65, 10.51], [1.03, 4.76, 0.16], [5.75, 6.66, 7.79]], "Sn": [[8.32, 6.19, 5.69], [9.63, 5.07, 2.27], [3.3, 9.84, 0.83], [0.0, 5.3, 8.09], [7.45, 3.0, 4.29], [8.45, 1.53, 1.46], [0.2, 9.95, 1.82], [5.2, 1.33, 1.91], [6.26, 0.41, 6.78], [3.19, 4.46, 8.14]], "W": [[10.82, 1.42, 4.24], [8.76, 9.77, 5.93], [0.77, 10.69, 7.62], [6.53, 8.61, 10.2], [4.85, 5.79, 3.58], [8.58, 3.63, 9.53], [7.99, 7.83, 2.54]], "Zn": [[9.51, 9.93, 10.2], [9.2, 6.92, 10.25], [1.83, 3.92, 2.94], [6.56, 4.48, 1.41], [3.7, 7.45, 9.58], [2.35, 1.45, 10.28], [5.68, 1.03, 9.9], [3.67, 8.96, 6.49], [3.87, 4.02, 0.04], [9.29, 2.13, 6.96], [3.6, 1.45, 7.43], [4.13, 3.05, 4.75], [3.95, 10.75, 4.19], [0.84, 5.8, 5.15], [6.04, 3.52, 7.02]]}}, "density": {"method": "The volume that VASP's r²SCAN+rVV10 gave after the learned potential's quench.", "known_error": "It was 4% from the measured density (root mean square) in 45 oxide glasses and dense films.", "g_per_cm3": 5.84}, "thermal_conductivity": {"method": "Calculated by the harmonic theory of Allen and Feldman, in r²SCAN+rVV10 without spin, by our plane-wave PAW DFT code. That relaxed the cell's atoms again at its volume, to 0.003 eV/Å, and found its force constants by perturbation theory, at 500 eV and Γ. They were interpolated to 4×4×4 wavevectors, with the long-ranged forces of the Born charges. A mode's diffusivity sums its couplings to the others by the heat flux, and we gave that sum's delta function a Gaussian's standard deviation of 1.1 meV, which is four spacings of the lower half of the modes. The modes have Bose–Einstein statistics, and the structure is frozen at every temperature. Anharmonicity, the long free paths of sound waves, any electrons' heat and a film's interfaces are left out.", "known_error": "It usually reads low, and it failed its check on films. For about 55 bulk oxide glasses at room temperature, it gave a median 0.8 of the measured value, and 0.65 to 1.1 for eight in ten. About a quarter of those were measured as diffusivities, which we multiplied by our own heat capacities. For 19 oxide and nitride films the median was 0.8 too, but that range was 0.5 to 1.6, and it predicted the changes between one laboratory's films no better than assuming none. In–Zn and In–Ga–Zn oxides read 0.45 to 0.75, and no oxide of Hf or Zr could be checked. Other temperatures are nearly unchecked, and the cold values can be much lower still, as Si₃N₄'s was at 100 K.", "at_300_k_w_per_m_k": 0.624, "along_x_y_and_z_at_300_k_w_per_m_k": [0.641, 0.611, 0.619], "by_temperature_w_per_m_k": {"100 K": 0.364, "150 K": 0.471, "200 K": 0.54, "250 K": 0.589, "300 K": 0.624, "400 K": 0.668, "500 K": 0.693, "600 K": 0.709}}, "dielectric_response": {"method": "Perturbation theory in r²SCAN+rVV10 by our DFT code, on a shifted 2×2×2 mesh, with the ions' part from the harmonic modes at Γ. One soft mode can dominate that part in a cell.", "known_error": "These weren't themselves checked against measurements. In 356 oxide cells both constants were a median 2% above those of a method in VASP, whose static constant erred by about 25% against measured oxides. That one was 1.6 to 1.8 times too high for five of nine films with much La or Zr, and only 0.4 to 0.6 of the four highest measured constants, those of Nb₂O₅, SrTa₂O₆, LaLuO₃ and a bismuth borate.", "electronic_dielectric_constant": 3.82, "static_dielectric_constant": 12.1, "mean_born_charges_e": {"O": -1.99, "Si": 3.47, "Sn": 4.1, "W": 5.57, "Zn": 2.22}}, "run_times": ["r²SCAN+rVV10 relaxation, perturbation theory with a field and Allen–Feldman sums in our DFT code (100 atoms): 579 s on 16 vCPUs (AMD EPYC)."]}